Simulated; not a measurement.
{"series": "Responses to fields and strains: AlN with 16 X on cation sites, in a cell of 48 formula units, as a film at 0% strain", "what_changes": "the element X", "about": "These values are gathered from the members' own records, and the series may have further members that aren't given here. A pair of members is compared in the methods that have both. The methods disagree on it if two put it in opposite orders, each by more than any stated margin, and it's otherwise too close to tell if one is within that margin. Signs are counted likewise. A percentage is null where the mean size is within the margin. Agreement between methods doesn't show that they're right.", "quantities": [{"quantity": "the wurtzite phase's static permittivity along c", "methods_and_checks": ["DFT, for one domain at 0 K, from structures that the learned potential PET-MAD proposed. Each functional has its own relaxations. Against measurements, the static permittivity of stress-free cells in r²SCAN+rVV10 had errors of −35 to +15% (9 values) in AlN and its alloys."], "members": [{"member": "Sc", "r²SCAN+rVV10": 12.93, "r²SCAN": 12.89, "PBEsol": 13.91, "LDA": 13.77}, {"member": "Y", "r²SCAN+rVV10": 13.79, "r²SCAN": 13.89, "PBEsol": 14.58, "LDA": 14.22}, {"member": "Gd", "r²SCAN+rVV10": 13.77, "r²SCAN": 13.88, "PBEsol": 14.49, "LDA": 14.17}, {"member": "La", "r²SCAN+rVV10": 17.79, "r²SCAN": 18.02, "PBEsol": 18.71, "LDA": 18.4}, {"member": "Lu", "r²SCAN+rVV10": 12.13, "r²SCAN": 12.15, "PBEsol": 12.89, "LDA": 12.62}, {"member": "In", "r²SCAN+rVV10": 10.43, "r²SCAN": 10.49, "PBEsol": 11.14, "LDA": 10.75}], "agreement": {"margin": 0.05, "all methods": {"on_each_member's_sign": {"agree": 6, "disagree": 0}, "on_each_pair's_order": {"agree": 14, "disagree": 0, "too_close_to_tell": 1}}, "r²SCAN against r²SCAN+rVV10": {"on_each_member's_sign": {"agree": 6, "disagree": 0}, "on_each_pair's_order": {"agree": 14, "disagree": 0, "too_close_to_tell": 1}, "mean_difference": 0.08, "mean_absolute_difference_as_percent_of_the_mean_size": 0.7, "mean_absolute_difference_in_changes_between_members_as_percent_of_their_mean_size": 3.9}, "PBEsol against r²SCAN+rVV10": {"on_each_member's_sign": {"agree": 6, "disagree": 0}, "on_each_pair's_order": {"agree": 14, "disagree": 0, "too_close_to_tell": 1}, "mean_difference": 0.813, "mean_absolute_difference_as_percent_of_the_mean_size": 6.0, "mean_absolute_difference_in_changes_between_members_as_percent_of_their_mean_size": 4.6}, "LDA against r²SCAN+rVV10": {"on_each_member's_sign": {"agree": 6, "disagree": 0}, "on_each_pair's_order": {"agree": 14, "disagree": 0, "too_close_to_tell": 1}, "mean_difference": 0.515, "mean_absolute_difference_as_percent_of_the_mean_size": 3.8, "mean_absolute_difference_in_changes_between_members_as_percent_of_their_mean_size": 7.7}}}, {"quantity": "the wurtzite phase's e33, in C/m²", "methods_and_checks": ["DFT, for one domain at 0 K, from structures that the learned potential PET-MAD proposed. Each functional has its own relaxations. Against measurements, the constants e of stress-free cells in r²SCAN+rVV10 had errors of −13 to +24% (14 values) in AlN and its alloys."], "members": [{"member": "Sc", "r²SCAN+rVV10": 2.52, "r²SCAN": 2.42, "PBEsol": 2.69, "LDA": 2.86}, {"member": "Y", "r²SCAN+rVV10": 2.1, "r²SCAN": 2.04, "PBEsol": 2.23, "LDA": 2.31}, {"member": "Gd", "r²SCAN+rVV10": 1.81, "r²SCAN": 1.75, "PBEsol": 1.93, "LDA": 2.01}, {"member": "La", "r²SCAN+rVV10": 1.15, "r²SCAN": 1.08, "PBEsol": 1.3, "LDA": 1.36}, {"member": "Lu", "r²SCAN+rVV10": 2.16, "r²SCAN": 2.09, "PBEsol": 2.25, "LDA": 2.35}, {"member": "In", "r²SCAN+rVV10": 1.31, "r²SCAN": 1.26, "PBEsol": 1.3, "LDA": 1.35}], "agreement": {"margin": 0.015, "all methods": {"on_each_member's_sign": {"agree": 6, "disagree": 0}, "on_each_pair's_order": {"agree": 14, "disagree": 0, "too_close_to_tell": 1}}, "r²SCAN against r²SCAN+rVV10": {"on_each_member's_sign": {"agree": 6, "disagree": 0}, "on_each_pair's_order": {"agree": 15, "disagree": 0}, "mean_difference": -0.0683, "mean_absolute_difference_as_percent_of_the_mean_size": 3.7, "mean_absolute_difference_in_changes_between_members_as_percent_of_their_mean_size": 3.0}, "PBEsol against r²SCAN+rVV10": {"on_each_member's_sign": {"agree": 6, "disagree": 0}, "on_each_pair's_order": {"agree": 14, "disagree": 0, "too_close_to_tell": 1}, "mean_difference": 0.108, "mean_absolute_difference_as_percent_of_the_mean_size": 6.1, "mean_absolute_difference_in_changes_between_members_as_percent_of_their_mean_size": 11.2}, "LDA against r²SCAN+rVV10": {"on_each_member's_sign": {"agree": 6, "disagree": 0}, "on_each_pair's_order": {"agree": 14, "disagree": 0, "too_close_to_tell": 1}, "mean_difference": 0.198, "mean_absolute_difference_as_percent_of_the_mean_size": 10.8, "mean_absolute_difference_in_changes_between_members_as_percent_of_their_mean_size": 16.2}}}, {"quantity": "the wurtzite phase's d33 with its plane clamped, in pm/V", "methods_and_checks": ["DFT, for one domain at 0 K, from structures that the learned potential PET-MAD proposed. Each functional has its own relaxations. Against measurements, the constants d of stress-free cells in r²SCAN+rVV10 had errors of −22 to +28% (9 values) in AlN and its alloys."], "members": [{"member": "Sc", "r²SCAN+rVV10": 12.06, "r²SCAN": 11.35, "PBEsol": 14.55, "LDA": 15.35}, {"member": "Y", "r²SCAN+rVV10": 9.25, "r²SCAN": 9.01, "PBEsol": 10.75, "LDA": 10.62}, {"member": "Gd", "r²SCAN+rVV10": 7.6, "r²SCAN": 7.38, "PBEsol": 8.79, "LDA": 8.72}, {"member": "La", "r²SCAN+rVV10": 4.81, "r²SCAN": 4.61, "PBEsol": 5.76, "LDA": 5.74}, {"member": "Lu", "r²SCAN+rVV10": 9.46, "r²SCAN": 9.12, "PBEsol": 10.81, "LDA": 10.81}, {"member": "In", "r²SCAN+rVV10": 3.93, "r²SCAN": 3.79, "PBEsol": 4.14, "LDA": 4.08}], "agreement": {"margin": 0.05, "all methods": {"on_each_member's_sign": {"agree": 6, "disagree": 0}, "on_each_pair's_order": {"agree": 15, "disagree": 0}}, "r²SCAN against r²SCAN+rVV10": {"on_each_member's_sign": {"agree": 6, "disagree": 0}, "on_each_pair's_order": {"agree": 15, "disagree": 0}, "mean_difference": -0.308, "mean_absolute_difference_as_percent_of_the_mean_size": 3.9, "mean_absolute_difference_in_changes_between_members_as_percent_of_their_mean_size": 5.8}, "PBEsol against r²SCAN+rVV10": {"on_each_member's_sign": {"agree": 6, "disagree": 0}, "on_each_pair's_order": {"agree": 15, "disagree": 0}, "mean_difference": 1.28, "mean_absolute_difference_as_percent_of_the_mean_size": 16.3, "mean_absolute_difference_in_changes_between_members_as_percent_of_their_mean_size": 23.5}, "LDA against r²SCAN+rVV10": {"on_each_member's_sign": {"agree": 6, "disagree": 0}, "on_each_pair's_order": {"agree": 15, "disagree": 0}, "mean_difference": 1.37, "mean_absolute_difference_as_percent_of_the_mean_size": 17.4, "mean_absolute_difference_in_changes_between_members_as_percent_of_their_mean_size": 30.7}}}, {"quantity": "the wurtzite phase's thickness coupling kt², in %", "methods_and_checks": ["DFT, for one domain at 0 K, from structures that the learned potential PET-MAD proposed. Each functional has its own relaxations. Against measurements, the coupling of stress-free cells in r²SCAN+rVV10 had errors of −4 to +94% (7 values) in AlN and its alloys."], "members": [{"member": "Sc", "r²SCAN+rVV10": 21.0, "r²SCAN": 19.4, "PBEsol": 24.1, "LDA": 26.5}, {"member": "Y", "r²SCAN+rVV10": 13.7, "r²SCAN": 13.0, "PBEsol": 15.7, "LDA": 16.3}, {"member": "Gd", "r²SCAN+rVV10": 10.2, "r²SCAN": 9.5, "PBEsol": 11.7, "LDA": 12.2}, {"member": "La", "r²SCAN+rVV10": 3.4, "r²SCAN": 3.0, "PBEsol": 4.3, "LDA": 4.6}, {"member": "Lu", "r²SCAN+rVV10": 16.0, "r²SCAN": 15.1, "PBEsol": 17.6, "LDA": 18.5}, {"member": "In", "r²SCAN+rVV10": 5.3, "r²SCAN": 4.9, "PBEsol": 5.2, "LDA": 5.5}], "agreement": {"margin": 0.15, "all methods": {"on_each_member's_sign": {"agree": 6, "disagree": 0}, "on_each_pair's_order": {"agree": 15, "disagree": 0}}, "r²SCAN against r²SCAN+rVV10": {"on_each_member's_sign": {"agree": 6, "disagree": 0}, "on_each_pair's_order": {"agree": 15, "disagree": 0}, "mean_difference": -0.783, "mean_absolute_difference_as_percent_of_the_mean_size": 6.8, "mean_absolute_difference_in_changes_between_members_as_percent_of_their_mean_size": 6.1}, "PBEsol against r²SCAN+rVV10": {"on_each_member's_sign": {"agree": 6, "disagree": 0}, "on_each_pair's_order": {"agree": 15, "disagree": 0}, "mean_difference": 1.5, "mean_absolute_difference_as_percent_of_the_mean_size": 13.2, "mean_absolute_difference_in_changes_between_members_as_percent_of_their_mean_size": 15.7}, "LDA against r²SCAN+rVV10": {"on_each_member's_sign": {"agree": 6, "disagree": 0}, "on_each_pair's_order": {"agree": 15, "disagree": 0}, "mean_difference": 2.33, "mean_absolute_difference_as_percent_of_the_mean_size": 20.1, "mean_absolute_difference_in_changes_between_members_as_percent_of_their_mean_size": 25.2}}}, {"quantity": "the wurtzite phase's C33, in GPa", "methods_and_checks": ["DFT, for one domain at 0 K, from structures that the learned potential PET-MAD proposed. Each functional has its own relaxations. Against measurements, the stiffness of stress-free cells in r²SCAN+rVV10 had errors of −16 to +14% (19 values) in AlN and its alloys."], "members": [{"member": "Sc", "r²SCAN+rVV10": 209.0, "r²SCAN": 213.0, "PBEsol": 185.0, "LDA": 187.0}, {"member": "Y", "r²SCAN+rVV10": 227.0, "r²SCAN": 227.0, "PBEsol": 208.0, "LDA": 218.0}, {"member": "Gd", "r²SCAN+rVV10": 238.0, "r²SCAN": 238.0, "PBEsol": 220.0, "LDA": 230.0}, {"member": "La", "r²SCAN+rVV10": 239.0, "r²SCAN": 234.0, "PBEsol": 225.0, "LDA": 238.0}, {"member": "Lu", "r²SCAN+rVV10": 228.0, "r²SCAN": 229.0, "PBEsol": 209.0, "LDA": 217.0}, {"member": "In", "r²SCAN+rVV10": 333.0, "r²SCAN": 331.0, "PBEsol": 314.0, "LDA": 332.0}], "agreement": {"margin": 1.5, "all methods": {"on_each_member's_sign": {"agree": 6, "disagree": 0}, "on_each_pair's_order": {"agree": 13, "disagree": 1, "too_close_to_tell": 1}}, "r²SCAN against r²SCAN+rVV10": {"on_each_member's_sign": {"agree": 6, "disagree": 0}, "on_each_pair's_order": {"agree": 13, "disagree": 0, "too_close_to_tell": 2}, "mean_difference": -0.333, "mean_absolute_difference_as_percent_of_the_mean_size": 0.8, "mean_absolute_difference_in_changes_between_members_as_percent_of_their_mean_size": 8.1}, "PBEsol against r²SCAN+rVV10": {"on_each_member's_sign": {"agree": 6, "disagree": 0}, "on_each_pair's_order": {"agree": 13, "disagree": 0, "too_close_to_tell": 2}, "mean_difference": -18.8, "mean_absolute_difference_as_percent_of_the_mean_size": 7.7, "mean_absolute_difference_in_changes_between_members_as_percent_of_their_mean_size": 8.0}, "LDA against r²SCAN+rVV10": {"on_each_member's_sign": {"agree": 6, "disagree": 0}, "on_each_pair's_order": {"agree": 13, "disagree": 0, "too_close_to_tell": 2}, "mean_difference": -8.67, "mean_absolute_difference_as_percent_of_the_mean_size": 3.5, "mean_absolute_difference_in_changes_between_members_as_percent_of_their_mean_size": 20.4}}}]}